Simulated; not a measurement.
{"formula": "NbIr", "space_group": "Pmma", "property": "surface energy and work function", "of": {"face": "(0 0 1)", "termination": "Ir, with 2 Nb at 0.65 Å beneath it as cut"}, "method": {"name": "r²SCAN on a slab", "program": "dft", "known_error": "In our r²SCAN tests, work functions were 0.2 eV too low on average and up to 0.7 (37 faces of 16 crystals), and five elements' mean surface energies within 21% of measurement; compounds' are untested."}, "notes": ["The surface stress is rough: in our test on one face of a metal, it went from 0.8 to 1.9 N/m with the mesh and the thickness.", "The cut breaks 30.5 Nb–Ir (2.77 to 2.80 Å), 10.2 Ir–Ir (2.90 Å) and 5.1 Nb–Nb (2.86 Å) bonds per nm², for the two new faces together.", "The slab is bare and stoichiometric. A learned potential (PET-OMat) chose its cut and starting positions, from which r²SCAN relaxed it. A reconstruction may have been missed, and no other thickness was tried.", "The values leave out spin–orbit coupling.", "The remaining notes are on the crystal's structure and ground state.", "A real form can lie above another if it is made at high pressure or temperature. DFT can also misrank two forms, as r²SCAN puts rutile above anatase, and hcp Co above bcc."], "structure": {"cell": {"a": 13.749, "b": 2.858, "c": 4.844}, "sites": [["Nb", "2e", 0.25, 0, 0.0463], ["Nb", "4i", 0.085, 0, 0.6704], ["Ir", "2f", 0.25, 0.5, 0.5363], ["Ir", "4j", 0.0825, 0.5, 0.1733]], "relaxed_in": "r²SCAN", "starting_structure": "a calculated one from the Materials Project", "slab": {"atoms": 36, "thickness_A": 14.5, "surface_cell": {"a": 2.86, "b": 13.75, "gamma": 90.0}}}, "values": {"surface_energy_J_per_m2": 2.54, "work_function_eV": 4.55, "tensile_surface_stress_averaged_over_directions_N_per_m": 1.8, "outer_atoms_move_out_from_slab_middle_A": {"Ir": -0.23}}, "ground_state": {"method": "r²SCAN", "program": "dft", "energy_above_hull_meV_per_atom": 8, "magnetic_order": "none"}, "notes_on_the_results": {"notes": ["Another cut of this face gives 2.47 J/m².", "The remaining notes are on the crystal's structure and ground state.", "The crystal lies 8 meV per atom above another structure of this formula, in space group Cmcm."]}, "run_times": {"this_property": ["The learned potential PET-OMat, first guess at the structure, which DFT may not use (12 atoms): 7 s on 4 vCPUs (AMD EPYC).", "The learned potential PET-OMat, screening and relaxations of candidate slabs, 3 runs (at most 112 atoms): from 43 s (1 face) to 2.8 min (14 faces) on 16 vCPUs (Intel Xeon), summing to 4.2 min.", "r²SCAN relaxation in a fixed cell, 4 runs (cell with vacuum): from 16 s (12 atoms, 104 k-points, 7 steps) to 62 s (36 atoms, 39 k-points, 7 steps) on 16 vCPUs (AMD EPYC), summing to 2.7 min.", "r²SCAN single point, 7 runs: from 14 s (12 atoms, 228 k-points, cell with vacuum) to 78 s (36 atoms, 76 k-points, cell with vacuum) on 16 vCPUs (AMD EPYC), summing to 4.1 min.", "Together these used 3.0 vCPU-hours.", "These runs were for 4 cuts of its faces together."]}}